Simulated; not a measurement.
{"formula": "ZnInAsSe", "space_group": "R3m", "property": "phonon spectrum", "method": {"name": "harmonic phonons by finite displacements in r²SCAN+rVV10", "program": "The DFT code for the forces and phonopy 4.13 for the dynamical matrices, with our own scripts for the force constants, their interpolation and the sums", "known_error": "In our tests of r²SCAN on insulators without moments, the highest optical frequency at Γ, without any longitudinal shift, was typically 1.3% from the measured one (91 crystals) and the entropy at 298 K 1.2% (62), with nine in ten within about 6 and 4%, but one soft polar mode was 30% too low. Those tests had phonopy's usual interpolation, and not this one, which hasn't been tested against measurement. It's least sure for the softest sound waves, which it can make too stiff or too soft, and so for the displacements, above all in layers, chains or molecules."}, "notes": ["The force constants are from frozen waves at 4 distinct wavevectors, on a superlattice that is at least 8 Å across.", "The LO–TO splitting is from Born charges and ε∞ found by perturbation theory with r²SCAN.", "The optical frequencies at Γ are without the shift of the longitudinal modes.", "On a superlattice under 10 Å across the displacements may be off by 5% or more, since it has few of the long waves on which they rest.", "The sums over the modes are given whether or not the crystal survives to each temperature, and leave out anharmonicity and thermal expansion.", "An instability between the calculated wavevectors could be missed, as could a weak one to a uniform strain.", "The Debye temperature is that of a Debye spectrum with the same mean frequency, and can lie far from the usual one, which rests on the sound waves.", "Wavevectors q are in the reciprocal axes of the conventional cell."], "caution": "The crystal's structure or ground state is in some doubt; see the notes after the results.", "structure": {"cell": {"a": 4.174, "c": 20.265}, "sites": [["Zn", "3a", 0, 0, 0], ["In", "3a", 0, 0, 0.4972], ["As", "3a", 0, 0, 0.1194], ["Se", "3a", 0, 0, 0.6281]], "relaxed_in": "r²SCAN+rVV10", "starting_structure": "a calculated one from the Alexandria database"}, "values": {"has_imaginary_modes": false, "highest_frequency_cm-1": 254, "optical_frequencies_at_gamma_cm-1": [46, 46, 162, 168, 168, 192, 233, 237, 237], "highest_longitudinal_frequency_at_gamma_cm-1": 254, "frequencies_at_zone_boundary_cm-1": {"q = (0, 0, 3/2)": [35, 35, 43, 43, 97, 116, 167, 167, 219, 236, 236, 250], "q = (0, 1/2, 1)": [40, 44, 62, 63, 158, 166, 169, 183, 190, 228, 236, 241], "q = (1/2, 0, 1/2)": [47, 67, 72, 82, 144, 151, 165, 176, 195, 236, 238, 240]}, "dispersion_cm-1": {"(ζ, 0, 0)": {"ζ = 0": [0, 0, 0, 46, 46, 162, 168, 184, 192, 233, 237, 254], "ζ = 3/8*": [42, 57, 64, 85, 127, 166, 166, 174, 193, 232, 240, 242], "ζ = 3/4*": [44, 45, 58, 84, 106, 137, 166, 179, 201, 237, 238, 246], "ζ = 9/8*": [29, 46, 50, 58, 79, 133, 167, 174, 209, 237, 238, 248], "ζ = 3/2": [40, 44, 62, 63, 158, 166, 169, 183, 190, 228, 236, 241]}, "(ζ, ζ, 0)": {"ζ = 0": [0, 0, 0, 46, 46, 162, 168, 184, 192, 233, 237, 254], "ζ = 1/6*": [37, 58, 69, 85, 99, 158, 169, 177, 192, 232, 240, 246], "ζ = 1/4*": [48, 70, 83, 94, 126, 160, 171, 172, 188, 230, 237, 245], "ζ = 1/3*": [51, 63, 88, 106, 141, 151, 173, 178, 184, 227, 234, 247], "ζ = 1/2": [40, 44, 62, 63, 158, 166, 169, 183, 190, 228, 236, 241]}, "(0, 0, ζ)": {"ζ = 0": [0, 0, 0, 46, 46, 162, 168, 168, 206, 237, 237, 253], "ζ = 3/8*": [12, 12, 28, 46, 46, 157, 168, 168, 209, 237, 237, 252], "ζ = 3/4*": [22, 22, 46, 46, 56, 145, 168, 168, 213, 237, 237, 251], "ζ = 9/8*": [31, 31, 45, 45, 81, 129, 167, 167, 217, 236, 236, 251], "ζ = 3/2": [35, 35, 43, 43, 97, 116, 167, 167, 219, 236, 236, 250]}}, "density_of_states": {"bin_width_cm-1": 20, "percent_of_modes": [0, 3, 13, 12, 6, 2, 4, 8, 17, 8, 1, 16, 9]}, "mean_frequency_cm-1": 148, "mean_frequency_by_element_cm-1": {"Zn": 133, "In": 129, "As": 183, "Se": 145}, "debye_temperature_of_the_mean_frequency_K": 283, "widest_gap_cm-1": 7, "branch_groups": [{"branches": 9, "range_cm-1": [0, 219], "kinetic_energy_percent": {"Se": 33, "Zn": 30, "In": 26, "As": 12}}, {"branches": 3, "range_cm-1": [226, 254], "kinetic_energy_percent": {"As": 65, "In": 22, "Zn": 11}}], "zero_point_energy_meV_per_atom": 27.4, "vibrational_free_energy_meV_per_atom": {"50 K": 26, "100 K": 21, "200 K": -2, "298 K": -36, "600 K": -185, "1000 K": -441}, "vibrational_entropy_J_per_K_mol_atoms": {"50 K": 5.9, "100 K": 14.9, "200 K": 28.8, "298 K": 38.0, "600 K": 55.0, "1000 K": 67.6}, "isochoric_heat_capacity_J_per_K_mol_atoms": {"50 K": 9.1, "100 K": 17.0, "200 K": 22.3, "298 K": 23.7, "600 K": 24.6, "1000 K": 24.8}, "isochoric_specific_heat_at_298_K_J_per_g_K": 0.284, "mean_on_site_force_constant_N_per_m": {"Zn": 82, "In": 154, "As": 176, "Se": 110}, "rms_displacement_along_one_axis_at_298_K_Å": {"Zn": 0.123, "In": 0.118, "As": 0.111, "Se": 0.105}, "rms_displacement_along_one_axis_at_0_K_Å": {"Zn": 0.05, "In": 0.042, "As": 0.043, "Se": 0.044}, "rms_displacement_by_axis_at_298_K_Å": {"Zn": {"c": 0.118, "perpendicular to c": 0.126}, "In": {"c": 0.12, "perpendicular to c": 0.117}, "As": {"c": 0.108, "perpendicular to c": 0.112}, "Se": {"c": 0.106, "perpendicular to c": 0.105}}}, "ground_state": {"method": "r²SCAN+rVV10", "program": "dft", "energy_above_hull_meV_per_atom": 49, "magnetic_order": "none"}, "notes_on_the_results": {"notes": ["For the interpolation, each force constant, apart from the dipoles' part, which is summed by Ewald's method, is shared among its pair's periodic images, with weights that fall as the seventh power of their distance, and the shares are then adjusted to meet Born and Huang's conditions of rotational invariance and zero stress. That leaves the modes at the superlattice's own wavevectors as they were calculated.", "The zone's boundary is listed only where a wave doubles the cell. The softest mode there has 53% of its kinetic energy on In and 33% on As, and moves the atoms mostly perpendicular to c.", "The dispersion's lines are in the reciprocal axes of the conventional cell, and run from Γ up to the wave that doubles the primitive cell. A point with * is interpolated, which is least sure for the lowest branches, and can make a real mode imaginary, or an imaginary one real. At ζ = 0 the longitudinal modes have their shift for that direction. On a superlattice under 10 Å across, a low mode with * can be off by half or more, as one was in our test of HfVGe.", "The remaining notes are on the crystal's structure and ground state.", "At its size, the gap in r²SCAN+rVV10 is typically 20 to 40% too narrow, by our tests, and can be under half the real one."]}, "run_times": {"this_property": ["r²SCAN+rVV10 single point, 18 runs: from 13 s (4 atoms, 512 k-points) to 88 s (8 atoms, 256 k-points) on 4 vCPUs, summing to 14 min.", "r²SCAN+rVV10 single point, 11 runs (8 atoms, 256 k-points): 19 to 25 s each on 16 vCPUs, summing to 4.0 min.", "r²SCAN DFPT permittivity and Born charges with their ground state (4 atoms, 392 k-points, further k-points of its own for the field's response): 55 s on 16 vCPUs (AMD EPYC).", "phonopy, phonon spectrum and thermal properties from given force constants (4 atoms): 2 s on 4 vCPUs (AMD EPYC).", "phonopy, phonon spectrum and thermal properties from given force constants (4 atoms): 3 s on 1 vCPU (Intel Xeon).", "phonopy, phonon density of states from given force constants (4 atoms): 1 s on 1 vCPU (Intel Xeon).", "phonopy, phonon dispersion from given force constants (4 atoms): 1 s on 1 vCPU (Intel Xeon).", "Together these used 2.2 vCPU-hours."]}}